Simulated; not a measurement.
{"series": "Exchange of hydroxide, oxide or water for C₂H₅NO₂, to give Ge(IV) with 2 × glycinate, at a net charge of q", "what_changes": "the net charge q, by protons", "about": "These values are gathered from the members' own records, and the series may have further members that aren't given here. A pair of members is compared in the methods that have both. The methods disagree on it if two put it in opposite orders, each by more than any stated margin, and it's otherwise too close to tell if one is within that margin. Signs are counted likewise. A percentage is null where the mean size is within the margin. Agreement between methods doesn't show that they're right.", "quantities": [{"quantity": "log₁₀ K of exchange, with 12 outer waters", "methods_and_checks": ["Single points in def2-TZVPD and SMD water, with any CCSD(T) in a local approximation (DLPNO) and near its basis limit, on B3LYP-D4's structures and vibrations of the lowest forms that a learned potential proposed, at 25 °C. Any CCSD(T) has ωB97M-V's outer waters. All methods share their arrangements, which scatter by about 6 kJ/mol a solute, so small differences between members may be chance. We found too few measured constants of this sort to check it. As a rough guide, this is the check of our binding constants. Against 553 binding constants that were measured, or follow from measured constants, ωB97M-V's values with 12 outer waters were 2.5 powers of ten off on average (50% of their mean size), with a mean error of +1.8."], "members": [{"member": "q = 0", "note": "[Ge(C₂H₄NO₂)(OH)₃(H₂O)] + C₂H₅NO₂ ⇌ [Ge(C₂H₄NO₂)₂(OH)₂] + 2 H₂O.", "ωB97M-V": 3.2, "PBE0-D3(BJ)": 3.7, "r²SCAN-D4": 2.2, "CCSD(T)": 3.6}, {"member": "q = −1", "note": "[Ge(C₂H₄NO₂)(OH)₄]⁻ + C₂H₅NO₂ ⇌ [Ge(C₂H₄NO₂)₂(OH)₃]⁻ + H₂O.", "ωB97M-V": -3.2, "PBE0-D3(BJ)": -3.1, "r²SCAN-D4": -5.2, "CCSD(T)": -2.9}, {"member": "q = −2", "note": "[Ge(C₂H₄NO₂)(OH)₅]²⁻ + C₂H₅NO₂ ⇌ [Ge(C₂H₄NO₂)₂(OH)₄]²⁻ + H₂O.", "ωB97M-V": -2.0, "PBE0-D3(BJ)": -2.0, "r²SCAN-D4": -3.8}], "agreement": {"margin": 0.5, "all methods": {"on_each_member's_sign": {"agree": 3, "disagree": 0}, "on_each_pair's_order": {"agree": 3, "disagree": 0}}, "PBE0-D3(BJ) against ωB97M-V": {"on_each_member's_sign": {"agree": 3, "disagree": 0}, "on_each_pair's_order": {"agree": 3, "disagree": 0}, "mean_difference": 0.2, "mean_absolute_difference_as_percent_of_the_mean_size": 7.1, "mean_absolute_difference_in_changes_between_members_as_percent_of_their_mean_size": 7.8}, "r²SCAN-D4 against ωB97M-V": {"on_each_member's_sign": {"agree": 3, "disagree": 0}, "on_each_pair's_order": {"agree": 3, "disagree": 0}, "mean_difference": -1.6, "mean_absolute_difference_as_percent_of_the_mean_size": 57.1, "mean_absolute_difference_in_changes_between_members_as_percent_of_their_mean_size": 15.6}, "CCSD(T) against ωB97M-V": {"on_each_member's_sign": {"agree": 2, "disagree": 0}, "on_each_pair's_order": {"agree": 1, "disagree": 0}, "mean_difference": 0.35, "mean_absolute_difference_as_percent_of_the_mean_size": 10.9, "mean_absolute_difference_in_changes_between_members_as_percent_of_their_mean_size": 1.6}}}, {"quantity": "log₁₀ K of exchange, with no outer waters", "methods_and_checks": ["Single points in def2-TZVPD and SMD water, with any CCSD(T) in a local approximation (DLPNO) and near its basis limit, on B3LYP-D4's structures and vibrations of the lowest forms that a learned potential proposed, at 25 °C. Each species' form was chosen by ωB97M-V, allowing for outer waters, and so needn't be its lowest without them, or in another method. We found too few measured constants of this sort to check it. As a rough guide, this is the check of our binding constants. Against 553 binding constants that were measured, or follow from measured constants, ωB97M-V's values with no outer waters were 9.3 powers of ten off on average (185% of their mean size), with a mean error of +9.3."], "members": [{"member": "q = 0", "note": "[Ge(C₂H₄NO₂)(OH)₃(H₂O)] + C₂H₅NO₂ ⇌ [Ge(C₂H₄NO₂)₂(OH)₂] + 2 H₂O.", "ωB97M-V": 8.0, "PBE0-D3(BJ)": 8.3, "r²SCAN-D4": 7.2, "LC-ωPBE-D3(BJ)": 9.1, "CCSD(T)": 8.3}, {"member": "q = −1", "note": "[Ge(C₂H₄NO₂)(OH)₄]⁻ + C₂H₅NO₂ ⇌ [Ge(C₂H₄NO₂)₂(OH)₃]⁻ + H₂O.", "ωB97M-V": 0.2, "PBE0-D3(BJ)": 0.5, "r²SCAN-D4": -0.3, "LC-ωPBE-D3(BJ)": 0.4, "CCSD(T)": 0.4}, {"member": "q = −2", "note": "[Ge(C₂H₄NO₂)(OH)₅]²⁻ + C₂H₅NO₂ ⇌ [Ge(C₂H₄NO₂)₂(OH)₄]²⁻ + H₂O.", "ωB97M-V": 1.8, "PBE0-D3(BJ)": 2.3, "r²SCAN-D4": 1.1, "LC-ωPBE-D3(BJ)": 2.3}], "agreement": {"margin": 0.5, "all methods": {"on_each_member's_sign": {"agree": 2, "disagree": 0, "too_close_to_tell": 1}, "on_each_pair's_order": {"agree": 3, "disagree": 0}}, "PBE0-D3(BJ) against ωB97M-V": {"on_each_member's_sign": {"agree": 2, "disagree": 0, "too_close_to_tell": 1}, "on_each_pair's_order": {"agree": 3, "disagree": 0}, "mean_difference": 0.367, "mean_absolute_difference_as_percent_of_the_mean_size": 11.0, "mean_absolute_difference_in_changes_between_members_as_percent_of_their_mean_size": 2.6}, "r²SCAN-D4 against ωB97M-V": {"on_each_member's_sign": {"agree": 2, "disagree": 0, "too_close_to_tell": 1}, "on_each_pair's_order": {"agree": 3, "disagree": 0}, "mean_difference": -0.667, "mean_absolute_difference_as_percent_of_the_mean_size": 20.0, "mean_absolute_difference_in_changes_between_members_as_percent_of_their_mean_size": 3.8}, "LC-ωPBE-D3(BJ) against ωB97M-V": {"on_each_member's_sign": {"agree": 2, "disagree": 0, "too_close_to_tell": 1}, "on_each_pair's_order": {"agree": 3, "disagree": 0}, "mean_difference": 0.6, "mean_absolute_difference_as_percent_of_the_mean_size": 18.0, "mean_absolute_difference_in_changes_between_members_as_percent_of_their_mean_size": 11.5}, "CCSD(T) against ωB97M-V": {"on_each_member's_sign": {"agree": 1, "disagree": 0, "too_close_to_tell": 1}, "on_each_pair's_order": {"agree": 1, "disagree": 0}, "mean_difference": 0.25, "mean_absolute_difference_as_percent_of_the_mean_size": 6.1, "mean_absolute_difference_in_changes_between_members_as_percent_of_their_mean_size": 1.3}}}, {"quantity": "the product's shortest bond from the centre to that ligand, in Å", "methods_and_checks": ["B3LYP-D4 in C-PCM water, with no outer waters. Each species' form was chosen by ωB97M-V, allowing for outer waters, and so needn't be its lowest without them, or in another method."], "members": [{"member": "q = 0", "note": "In [Ge(C₂H₄NO₂)₂(OH)₂].", "B3LYP-D4": 1.969}, {"member": "q = −1", "note": "In [Ge(C₂H₄NO₂)₂(OH)₃]⁻.", "B3LYP-D4": 1.989}, {"member": "q = −2", "note": "In [Ge(C₂H₄NO₂)₂(OH)₄]²⁻.", "B3LYP-D4": 2.072}]}]}